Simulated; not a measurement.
{"formula": "BaEuZnTe3", "space_group": "Cmcm", "property": "Bader charges", "method": {"name": "r²SCAN+rVV10, with Bader's analysis of the density", "program": "our DFT code", "known_error": "In our tests on over 100 crystals, our DFT code's and VASP's mean charges of an element differed by 0.01 e in the median, and by about 0.3 e at most, in perchlorates, where our DFT code's match a calculation with all the electrons."}, "notes": ["A Bader charge is not an oxidation state: in a salt it's usually smaller, and in an alloy it also counts how the atoms share the space.", "Our own script averages the atoms' charges, and gives any maximum of the density on a bond between two like atoms of a non-metal or metalloid to those atoms.", "Electrons between the atoms, as in an electride, count as an atom's unless the density has a maximum there.", "The values leave out spin–orbit coupling.", "The remaining notes are on the crystal's structure and ground state.", "r²SCAN can make the volume of a compound of divalent Eu 5% too small."], "caution": "The crystal's structure or ground state is in some doubt; see the notes after the results.", "values": {"mean_charges_e": {"Ba": 1.42, "Eu": 1.4, "Zn": 0.5, "Te": -1.11}, "mean_basin_volumes_Å3": {"Ba": 29.2, "Eu": 21.3, "Zn": 16.9, "Te": 45.6}}, "structure": {"cell": {"a": 4.537, "b": 14.949, "c": 12.031}, "sites": [["Ba", "4c", 0, 0.2516, 0.25], ["Eu", "4a", 0, 0, 0], ["Zn", "4c", 0, 0.5384, 0.25], ["Te", "4c", 0, 0.9303, 0.25], ["Te", "8f", 0, 0.3566, 0.5729]], "relaxed_in": "r²SCAN+rVV10", "starting_structure": "a calculated one from the Open Quantum Materials Database"}, "ground_state": {"method": "r²SCAN+rVV10", "program": "our DFT code", "energy_above_hull_meV_per_atom": 31, "magnetic_order": "ferromagnetic", "kind_of_order_is_decided_in_this_method": false}, "notes_on_the_results": {"notes": ["The remaining notes are on the crystal's structure and ground state.", "The magnetic order is undecided, since the lowest states are too close to rank with confidence.", "r²SCAN puts europium's filled 4f states too high, which often closes a gap, and then makes its magnetic order unreliable. In that functional the crystal's electrons nearly fill whole bands, so the real one may well be a semiconductor.", "r²SCAN+rVV10 can choose the wrong magnetic order in a metal."]}, "run_times": {"this_property": ["Our DFT code, r²SCAN+rVV10 single point with Bader charges (12 atoms, 300 k-points, spin-polarised): 2.6 min on 16 vCPUs (Intel Xeon)."]}}